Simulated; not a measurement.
{"formula": "Li2YInBr6", "space_group": "R3", "property": "Bader charges", "method": {"name": "r²SCAN+rVV10, with Bader's analysis of the density", "program": "our DFT code", "known_error": "In our tests on over 100 crystals, our DFT code's and VASP's mean charges of an element differed by 0.01 e in the median, and by about 0.3 e at most, in perchlorates, where our DFT code's match a calculation with all the electrons."}, "notes": ["A Bader charge is not an oxidation state: in a salt it's usually smaller, and in an alloy it also counts how the atoms share the space.", "Our own script averages the atoms' charges, and gives any maximum of the density on a bond between two like atoms of a non-metal or metalloid to those atoms.", "The remaining notes are on the crystal's structure and ground state.", "The gap of a halide in r²SCAN+rVV10 is typically 25 to 35% too narrow, by our tests."], "values": {"mean_charges_e": {"Li": 0.92, "Y": 2.09, "In": 0.76, "Br": -0.78}, "mean_basin_volumes_Å3": {"Li": 4.0, "Y": 15.1, "In": 30.7, "Br": 38.7}}, "structure": {"cell": {"a": 7.158, "c": 19.359}, "sites": [["Li", "3a", 0, 0, 0], ["Li", "3a", 0, 0, 0.4879], ["Y", "3a", 0, 0, 0.6813], ["In", "3a", 0, 0, 0.2078], ["Br", "9b", 0.0135, 0.3348, 0.0826], ["Br", "9b", 0.0045, 0.582, 0.253]], "relaxed_in": "r²SCAN+rVV10", "starting_structure": "a calculated one from the Alexandria database"}, "ground_state": {"method": "r²SCAN+rVV10", "program": "our DFT code", "energy_above_hull_meV_per_atom": 42, "magnetic_order": "none"}, "run_times": {"this_property": ["Our DFT code, r²SCAN+rVV10 single point with Bader charges (10 atoms, 162 k-points): 54 s on 4 vCPUs (Intel Xeon)."]}}